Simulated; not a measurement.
{"formula": "NiAl2O4", "space_group": "Imma", "property": "refractive index and optical absorption", "method": {"name": "r²SCAN+U by independent particles, moved to HSE06's gap, without excitons, local fields, phonons or spin–orbit coupling", "program": "dft", "known_error": "We have no test on magnets, and in our tests on 54 other crystals with direct gaps over 1.2 eV, it missed the refractive index measured below the gap by 3% on average."}, "notes": ["In a magnet one shift for all transitions is crude, and those within an ion's own shell, which colour many such crystals, are missing.", "The onsets share the error of HSE06's gap. In our tests on 44 magnetic insulators of 3d metals, HSE06 missed the measured gap, mostly an edge of absorption, by 0.7 eV on average, and was usually too wide.", "The remaining notes are on the crystal's structure and ground state.", "In our tests on oxides of divalent Mn or Ni, the gap in r²SCAN with a U was mostly too narrow, by up to 1.8 eV.", "r²SCAN+U can choose the wrong magnetic order, or give one to a crystal that really has none."], "caution": "The crystal's structure or ground state is in some doubt; see the notes after the results.", "structure": {"cell": {"a": 5.627, "b": 5.735, "c": 8.066}, "sites": [["Ni", "4c", 0.25, 0.25, 0.25], ["Al", "4a", 0, 0, 0], ["Al", "4e", 0, 0.25, 0.6328], ["O", "8h", 0, 0.0029, 0.7662], ["O", "8i", 0.2347, 0.25, 0.9961]], "relaxed_in": "r²SCAN+U (U = 2.4 eV on Ni)", "starting_structure": "a calculated one from the Alexandria database"}, "values": {"refractive_index_at_long_wavelengths": 1.8, "electronic_permittivity": 3.23, "refractive_index_at_589_nm": 1.82, "birefringence_at_long_wavelengths": 0.008, "birefringence_at_589_nm": 0.008, "abbe_number": 54, "onset_of_direct_absorption_at_1_per_μm_eV": 5.3, "onset_above_band_gap_eV": 0.24, "onset_of_direct_absorption_at_10_per_μm_eV": 5.72, "direct_absorption_at_589_nm_per_μm": 0, "efficiency_of_an_ideal_solar_cell_0.5_μm_thick_by_direct_absorption_percent": 0.0}, "measured": ["Measured on Ni(AlO2)2 (Fd-3m): refractive index 1.875 (at 589 nm)."], "ground_state": {"method": "r²SCAN+U", "program": "dft", "energy_above_hull_meV_per_atom": 20, "magnetic_order": "antiferromagnetic"}, "notes_on_the_results": {"notes": ["Every transition is moved up by 1.01 eV, which makes the least direct gap 5.06 eV, as in HSE06. That is also its band gap.", "The transition across r²SCAN+U's least direct gap is forbidden or nearly so: its Kane energy 2|p|²/m is under 0.01 eV. The first transition at that point whose mean Kane energy is 1 eV or more lies 1.55 eV higher.", "Some polarisation reaches 1 per μm at 5.22 eV, and at 5.50 eV all of them do, a spread of 0.28 eV. By axis, it is first reached at 5.22 eV along a, 5.48 eV along b and 5.50 eV along c. In between, the strongest absorption falls back to 1.4 per μm, at 5.50 eV.", "Up to 12 eV, the mean ε₂, smoothed by 0.1 eV, has peaks of 1.2 at 5.9 eV and 2.2 at 7.8 eV.", "The remaining notes are on the crystal's structure and ground state.", "The crystal lies 20 meV per atom above another structure of this formula, one from OQMD in space group P4_122."]}, "run_times": {"this_property": ["HSE06 single point with band energies (28 atoms, 24 k-points, bands at 5 k-points, spin-polarised): 61 s on 16 vCPUs (AMD EPYC).", "r²SCAN+U single point with independent-particle optics, 2 runs (28 atoms, 150 k-points, spin-polarised): 61 s (1 k-point for the optics, 62 empty bands) and 11 min (86 empty bands, k·p interpolation between the k-points) on 16 vCPUs (AMD EPYC).", "Together these used 3.5 vCPU-hours."]}}